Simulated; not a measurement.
{"formula": "ZnNiP2O7", "space_group": "P-1", "property": "lattice thermal conductivity", "of": {"temperature_K": 600}, "method": {"name": "the phonons' Boltzmann equation with three-phonon, four-phonon and isotope scattering but none by spins, and wave-like tunnelling between branches, on forces from r²SCAN+U", "program": "The DFT code, phono3py 4.13 and FourPhonon 1.3, with our own scripts for the force constants", "known_error": "In our test of r²SCAN near 300 K on 7 crystals with such strongly damped phonons, it was typically a factor of 1.4 from the measured value, and mostly too low. None of those was a metal or a magnet, or held hydrogen."}, "notes": ["The crystal is taken as perfectly ordered, and any mixing of its elements on one kind of site, as in a solid solution, would usually lower the conductivity, and greatly if their masses differ widely.", "The conductivity is a mean over directions, for the perfect lattice as it is at 0 K, whether or not that survives to this temperature.", "The force constants were fitted to the forces in 70 randomly displaced supercells, with Born charges found by perturbation theory with PBEsol+U, on the crystal as relaxed in that, with a U of 6.2 eV on Ni.", "The forces are those of the antiferromagnetic state that was calculated, at 0 K. Heat that the spins carry is left out, and so is their scattering of phonons. That scattering would lower the lattice's part, above all where the spins are disordered. In our test at 300 K, MnF₂, MnO and MnTe, and NiO and Fe₂O₃ with a U, came out at 0.7 to 1.4 times their measured conductivities, but Cr₂O₃ at 3.4 times.", "The strongest bonds set the cubic forces' share, which says little of a loosely held atom.", "The carriers' medians are weighted by the heat that each mode carries, and that of the free path needn't be the product of the other two. These medians follow whichever modes still carry the heat, so more scattering can raise them.", "Branches are counted from the lowest at each wavevector.", "The phonons' mesh has 343 wavevectors, and a listed mode's share of the heat is that of all its equivalent wavevectors together. The modes nearest Γ also stand for the longer waves that the mesh misses, so their shares, and those of the lowest frequencies, depend on the mesh. The four-phonon rates are sampled at random, so the lifetime and share of a mode that is scattered mostly that way can be far off.", "Tunnelling between branches is in the conductivity, and is left out of the shares of the heat and of the medians.", "The heat capacity and the diffusivity too are the vibrations' alone.", "Wavevectors q are in the reciprocal axes of the conventional cell.", "The remaining notes are on the crystal's structure and ground state.", "In our tests on oxides of divalent Mn or Ni, the gap in r²SCAN with a U was mostly too narrow, by up to 1.8 eV.", "r²SCAN+U can choose the wrong magnetic order, or give one to a crystal that really has none."], "caution": "Some of these results are doubtful; see the notes after them.", "structure": {"cell": {"a": 6.115, "b": 6.356, "c": 6.639, "alpha": 67.75, "beta": 79.3, "gamma": 80.77}, "sites": [["Zn", "2i", 0.0584, 0.2224, 0.2799], ["Ni", "2i", 0.3496, 0.4036, 0.7256], ["P", "2i", 0.1459, 0.7097, 0.2684], ["P", "2i", 0.411, 0.859, 0.8268], ["O", "2i", 0.0125, 0.4203, 0.7844], ["O", "2i", 0.0267, 0.8692, 0.3862], ["O", "2i", 0.2553, 0.8814, 0.045], ["O", "2i", 0.2798, 0.7175, 0.7578], ["O", "2i", 0.3278, 0.5419, 0.3865], ["O", "2i", 0.3642, 0.2678, 0.0968], ["O", "2i", 0.4255, 0.102, 0.6785]], "relaxed_in": "r²SCAN+U (U = 2.4 eV on Ni)", "starting_structure": "a calculated one from the Materials Project"}, "values": {"conductivity_W_per_m_K": 2.3, "conductivity_by_axis_W_per_m_K": {"a": 2.7, "b": 2.4, "c": 1.9}, "principal_conductivities_W_per_m_K": [1.6, 2.4, 2.8], "isotopically_pure_conductivity_W_per_m_K": 2.3, "conductivity_in_100_nm_grains_W_per_m_K": 1.9, "conductivity_by_axis_within_one_100_nm_grain_W_per_m_K": {"a": 2.3, "b": 2.2, "c": 1.6}, "frequency_below_which_heat_is_carried_in_100_nm_grains_cm-1": {"50%": 76, "90%": 375}, "percent_of_heat_by_the_lowest_three_branches_in_100_nm_grains": 66, "lattice_thermal_diffusivity_mm2_per_s": 0.67, "isochoric_heat_capacity_MJ_per_m3_K": 3.37, "heat_carriers": {"median_free_path_nm": 12, "median_speed_km_per_s": 3.5, "median_lifetime_ps": 3.1, "percent_of_heat_capacity_that_carries_half_the_heat": 0.41}, "frequency_below_which_heat_is_carried_cm-1": {"50%": 63, "90%": 281}, "percent_of_heat_by_frequency_cm-1": {"0 to 100": 71, "100 to 200": 14, "200 to 300": 5, "300 to 400": 1, "400 to 500": 1, "500 to 600": 2, "600 to 700": 0, "700 to 800": 0, "800 to 900": 0, "900 to 1000": 0, "over 1000": 5}, "percent_of_heat_by_branch": {"1": 23, "2": 33, "3": 17, "4": 2, "5": 3, "6": 2, "7 to 66": 21}, "modes_that_carry_the_most_heat": [{"branch": 1, "at": "q = (1/7, 0, 0)", "equivalent_wavevectors": 2, "frequency_cm-1": 30, "speed_km_per_s": 3.7, "lifetime_ps": 29, "percent_of_heat": 4.7}, {"branch": 2, "at": "q = (0, 0, 1/7)", "equivalent_wavevectors": 2, "frequency_cm-1": 28, "speed_km_per_s": 3.7, "lifetime_ps": 28, "percent_of_heat": 4.4}, {"branch": 2, "at": "q = (1/7, 0, 0)", "equivalent_wavevectors": 2, "frequency_cm-1": 31, "speed_km_per_s": 3.8, "lifetime_ps": 24, "percent_of_heat": 4.2}, {"branch": 2, "at": "q = (0, 1/7, 0)", "equivalent_wavevectors": 2, "frequency_cm-1": 31, "speed_km_per_s": 3.8, "lifetime_ps": 14, "percent_of_heat": 2.4}, {"branch": 3, "at": "q = (0, 1/7, 1/7)", "equivalent_wavevectors": 2, "frequency_cm-1": 62, "speed_km_per_s": 6.7, "lifetime_ps": 4.3, "percent_of_heat": 2.3}, {"branch": 2, "at": "q = (1/7, 0, 1/7)", "equivalent_wavevectors": 2, "frequency_cm-1": 40, "speed_km_per_s": 3.7, "lifetime_ps": 14, "percent_of_heat": 2.1}, {"branch": 3, "at": "q = (0, 1/7, 0)", "equivalent_wavevectors": 2, "frequency_cm-1": 55, "speed_km_per_s": 6.7, "lifetime_ps": 4.0, "percent_of_heat": 2.1}, {"branch": 3, "at": "q = (1/7, 0, 0)", "equivalent_wavevectors": 2, "frequency_cm-1": 58, "speed_km_per_s": 7.0, "lifetime_ps": 3.4, "percent_of_heat": 2.0}], "heat_capacity_weighted_anharmonic_linewidth_percent_of_frequency": 4.6, "cubic_forces_at_classical_thermal_displacements_percent_of_harmonic": 18, "four_phonon_percent_of_heat_carrying_phonons_scattering": 16, "tunnelling_percent_of_conductivity": 29}, "ground_state": {"method": "r²SCAN+U", "program": "dft", "energy_above_hull_meV_per_atom": 13, "magnetic_order": "antiferromagnetic"}, "notes_on_the_results": {"notes": ["The direction of the lowest principal value lies 21° from the normal to a and b.", "The conductivity would be 15% higher without four-phonon scattering, and unchanged in the relaxation-time approximation.", "Our own correction for the longest sound waves, which phono3py's mesh samples poorly, gives 13% of the conductivity.", "The grains' walls are taken to scatter every phonon. The conductivity in grains includes 0.65 W/(m K) of tunnelling, which was calculated again with the walls' scattering added to the modes' widths. The values by axis within one grain include tunnelling.", "Tunnelling isn't calculated again for the mean values without four-phonon scattering and with one isotope of each element, but is held at 0.65 W/(m K).", "By the fitted force constants, the lowest optical mode at Γ is 97 cm⁻¹, with 73% of its kinetic energy on Zn and 16% on O; and the lowest mode of the waves that double the cell, at q = (0, 0, 1/2), is 64 cm⁻¹, with 42% of its kinetic energy on Zn, 32% on O, 14% on Ni and 11% on P. A mode can be low because its atoms are heavy, so these shares needn't show which atom is held most loosely.", "At 600 K its phonons are strongly damped. Heat then also shifts their frequencies, which is left out, and can change the value by a third or more.", "A separate calculation of its harmonic spectrum, by frozen waves, found no imaginary mode at its own wavevectors.", "The remaining notes are on the crystal's structure and ground state.", "The crystal lies 13 meV per atom above another structure of this formula, one from the Materials Project in space group P2_1/c."]}, "run_times": {"this_property": ["Drawing of randomly displaced supercells: 7 s on 4 vCPUs (Intel Xeon).", "r²SCAN+U single point, 74 runs (spin-polarised): from 25 s (132 atoms, 2 k-points) to 3.8 min (220 atoms, 6 k-points) on 16 vCPUs (Intel Xeon), summing to 1.7 h.", "PBEsol+U single point, 2 runs (44 atoms, spin-polarised): 15 s (24 k-points) and 1.8 min (96 k-points) on 16 vCPUs (Intel Xeon).", "PBEsol+U relaxation (44 atoms, 24 k-points, spin-polarised, 6 steps): 43 s on 16 vCPUs (Intel Xeon).", "PBEsol+U single point with band energies, 2 runs (44 atoms, 96 k-points, spin-polarised): 52 s (bands at 7 k-points) and 91 s (bands at 104 k-points) on 16 vCPUs (Intel Xeon).", "PBEsol+U DFPT permittivity and Born charges with their ground state (44 atoms, 24 k-points, further k-points of its own for the field's response, spin-polarised): 5.0 min on 16 vCPUs (Intel Xeon).", "phono3py and FourPhonon, phonon Boltzmann transport with three-phonon scattering and randomly sampled four-phonon processes, after a fit of force constants to given forces (22 atoms, 343 three-phonon q-points): 17 min on 16 vCPUs (AMD EPYC).", "Together these used 35 vCPU-hours."]}}